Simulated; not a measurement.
{"formula": "EuLuAgTe3", "space_group": "Cmcm", "property": "relaxed structure and formation energy", "method": {"name": "r²SCAN+rVV10", "program": "our DFT code"}, "notes": ["A learned potential took the relaxation's first steps, and DFT finished it. No distortion of lower symmetry was looked for, except any that an order of spins or orbitals brings, so the crystal may be unstable against one.", "The values with spin–orbit coupling rest on a further run, with no atom moved and the spins started along c. All the others leave it out. In our tests on six compounds, our DFT code and VASP differed by 0.01 eV per atom on average in the coupling's effect on the formation energy.", "The hull is built from a list of measured and predicted phases of these elements, in the same method. Most of those were relaxed by a learned potential and then loosely by DFT, which in a few left the potential's cell as it was.", "In our tests the cohesive energies of 22 transition metals missed by 0.4 eV per atom on average, and a compound carries its elements' errors in proportion.", "A label such as Te1 counts that element's sites, in the structure's order.", "r²SCAN can make the volume of a compound of divalent Eu 5% too small.", "Its two gaps alone don't show whether spin–orbit coupling has inverted the bands.", "With spin–orbit coupling a gap in r²SCAN+rVV10 is usually too narrow, unless the bands are inverted, so it needn't be nearer the real one than the gap without.", "r²SCAN+rVV10 can choose the wrong magnetic order, or give one to a crystal that really has none."], "caution": "Some of these results are doubtful; see the notes after them.", "structure": {"cell": {"a": 4.337, "b": 14.429, "c": 11.165}, "sites": [["Ag", "4c", 0, 0.471, 0.25], ["Eu", "4c", 0, 0.7623, 0.25], ["Lu", "4a", 0, 0, 0], ["Te", "4c", 0, 0.0914, 0.25], ["Te", "8f", 0, 0.3567, 0.0524]], "relaxed_in": "r²SCAN+rVV10", "before_relaxation": {"source": "a calculated one from the Open Quantum Materials Database", "space_group": "Cmcm", "cell": {"a": 4.336, "b": 14.457, "c": 11.233}, "sites": [["Ag", "4c", 0, 0.4687, 0.25], ["Eu", "4c", 0, 0.7631, 0.25], ["Lu", "4a", 0, 0, 0], ["Te", "4c", 0, 0.0922, 0.25], ["Te", "8f", 0, 0.355, 0.0514]]}}, "values": {"formation_energy_eV_per_atom": -1.322, "energy_above_hull_meV_per_atom": 27, "cohesive_energy_eV_per_atom": 4.27, "band_gap_eV": 0.32, "gap_is_direct": false, "least_direct_gap_eV": 0.33, "density_g_per_cm3": 7.77, "volume_Å3_per_atom": 29.11, "magnetic_order": "ferromagnetic", "kind_of_order_is_decided_in_this_method": false, "net_moment_μB_per_formula_unit": 7.0, "formation_energy_with_spin_orbit_eV_per_atom": -1.311, "band_gap_with_spin_orbit_eV": 0.13, "dimensions_of_bonding": 3, "is_polar": false, "nearest_neighbours_Å": {"Ag–Te": 2.75, "Lu–Te": 3.05, "Eu–Te": 3.28}, "neighbours": {"Ag": "4 Te (2 at 2.75 and 2 at 2.78 Å), 4 Lu at 3.56 Å and 2 Eu at 3.71 Å [AgTe₄ tetrahedron, angles 103 to 112°]", "Eu": "8 Te (2 at 3.28, 4 at 3.38 and 2 at 3.79 Å) and 2 Ag at 3.71 Å", "Lu": "6 Te (4 at 3.05 and 2 at 3.09 Å) and 4 Ag at 3.56 Å [LuTe₆ octahedron, angles 83 to 97°]", "Te1": "2 Ag at 2.78 Å (103° apart), 2 Lu at 3.09 Å and 2 Eu at 3.28 Å", "Te2": "1 Ag at 2.75 Å, 2 Lu at 3.05 Å and 3 Eu (2 at 3.38 and 1 at 3.79 Å)"}, "lowest_mixture_of_other_formulas": [{"formula": "EuLu2Te4", "space_group": "Pnma", "share_of_atoms": 0.583, "formation_energy_eV_per_atom": -1.675, "structure_is_by_analogy": true}, {"formula": "Ag2Te", "space_group": "P2_1/c", "share_of_atoms": 0.25, "formation_energy_eV_per_atom": -0.081, "structure_is_from": "the Materials Project"}, {"formula": "EuTe", "space_group": "Fm-3m", "share_of_atoms": 0.167, "formation_energy_eV_per_atom": -1.973, "structure_is_from": "the Materials Project"}], "energy_above_that_mixture_meV_per_atom": 4}, "notes_on_the_results": {"notes": ["Through its 4 Te, Ag shares edges with 3 Eu and 4 Lu, and corners with 2 Ag (Ag–Te–Ag 103°) and 4 Eu. Through its 8 Te, Eu shares faces with 2 Eu, edges with 3 Ag, 4 Eu and 6 Lu, and corners with 4 Ag and 4 Lu. Through its 6 Te, Lu shares edges with 4 Ag, 6 Eu and 2 Lu, and corners with 4 Eu and 2 Lu (Lu–Te–Lu 129°).", "The formation energy is relative to fcc Ag, distorted bcc Eu (antiferromagnetic in r²SCAN+rVV10), hcp Lu (ferromagnetic in r²SCAN+rVV10, unlike the real metal; the moments lower that metal by about 25 meV per Lu atom) and trigonal Te.", "The crystal lies 27 meV per atom above another structure of this formula, one from OQMD in space group Pnma. That structure has a formation energy of −1.350 eV per atom and 29.4 Å³ per atom, and is listed with 24 atoms in its primitive cell. On its own mesh of k-points, that structure's gap is 0.2 eV in r²SCAN+rVV10 (a full calculation may find another magnetic order, and a gap that differs by about 1 eV).", "The magnetic order is undecided, since the lowest states are too close to rank with confidence.", "The gap depends on the order: in r²SCAN+rVV10 and on the same k-points, another state, with opposed spins and no net moment, has a gap that is 0.06 eV wider.", "The band gap is indirect, from Γ to a point near k = (0, 0.81, 0). Both edges of the gap belong to the majority spin. The least direct gap within one spin lies at a point near k = (0, 0.81, 0). r²SCAN puts europium's filled 4f states too high, so the real gap may be much wider than r²SCAN's. Here k is in the reciprocal axes of the conventional cell."], "on_the_method": {"known_error": "On compounds with a large volume per atom in our tests, it missed measured formation enthalpies by 0.06 eV per atom and volumes by 1.7% on average. Its competing phases and elements may have used any of our builds. Put on one zero, their energies agreed within 0.13 meV per atom in nine of ten, but about one magnetic run in fifty ended in another state."}}, "run_times": {"relaxation_and_ground_state": ["The learned potential PET-OMat, first guess at the structure, which DFT may not use (12 atoms): 12 s on 4 vCPUs (Intel Xeon).", "Our DFT code, r²SCAN+rVV10 single point (12 atoms, 24 k-points, spin-polarised): 32 s on 4 vCPUs (Intel Xeon).", "Our DFT code, r²SCAN+rVV10 single point, 13 runs (spin-polarised): from 9 s (12 atoms, 81 k-points, light settings) to 48 s (24 atoms, 54 k-points) on 16 vCPUs (Intel Xeon), summing to 5.5 min.", "Our DFT code, r²SCAN+rVV10 relaxation (12 atoms, 81 k-points, spin-polarised, 5 steps): 32 s on 16 vCPUs (Intel Xeon).", "Our DFT code, r²SCAN+rVV10 single point with band energies, 5 runs (12 atoms, spin-polarised): from 25 s to 33 s (both of those: 108 k-points, bands at 17 k-points) on 16 vCPUs (Intel Xeon), summing to 2.5 min.", "Our DFT code, r²SCAN+rVV10+SOC single point with band energies, 2 runs (12 atoms, 48 k-points): 33 s (bands at 13 k-points) and 55 s (with a search for the band edges over many further k-points) on 16 vCPUs (Intel Xeon).", "Together these used 2.7 vCPU-hours."]}}